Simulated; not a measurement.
{"formula": "Co2CuSi2", "space_group": "P4/mbm", "property": "electric field gradients and quadrupole couplings", "method": {"name": "r²SCAN", "program": "dft", "known_error": "In our tests on 74 crystals, none a known magnet or with a U, 83 quadrupole couplings lay typically 10% from the measured ones, but small ones can be far off, and in four salts with nearly degenerate d orbitals Fe's Mössbauer splittings were mostly 1.6 to 3 times too large."}, "notes": ["The gradients are for atoms at rest. Vzz is the tensor's principal value of largest size. A coupling is the size of eQVzz/h, for the isotope's tabulated quadrupole moment Q (Stone, IAEA, INDC(NDS)-0833, 2021).", "The gradients are those of the magnetic state, whose order, uneven filling of the orbitals or slight distortion can give a site a gradient or an asymmetry that the structure's symmetry forbids. Where it makes a site's atoms differ, the largest is given. An NQR line leaves out the hyperfine field of that order, which would split it.", "The remaining notes are on the crystal's structure and ground state.", "r²SCAN puts the magnetic metals Cr, Fe and Co too low in energy beside many of their compounds, so one that has been made can seem unstable, most of all where that element is among its competing phases."], "caution": "Some of these results are doubtful; see the notes after them.", "values": {"sites": {"Co": {"Vzz_1e21_V_per_m2": -1.57, "asymmetry": 0.54, "isotope": "59Co", "quadrupole_coupling_size_MHz": 16.0, "highest_NQR_line_MHz": 3.32}, "Cu": {"Vzz_1e21_V_per_m2": -2.72, "asymmetry": 0.0, "Vzz_axis": "along c (towards a neighbouring Cu)", "isotope": "63Cu", "quadrupole_coupling_size_MHz": 14.5, "highest_NQR_line_MHz": 7.23}, "Si": {"Vzz_1e21_V_per_m2": -2.4, "asymmetry": 0.25}}}, "structure": {"cell": {"a": 6.545, "c": 2.574}, "sites": [["Co", "4g", 0.1464, 0.6464, 0], ["Cu", "2b", 0, 0, 0.5], ["Si", "4h", 0.3518, 0.8518, 0.5]], "relaxed_in": "r²SCAN", "starting_structure": "a calculated one from the Alexandria database"}, "ground_state": {"method": "r²SCAN", "program": "dft", "energy_above_hull_meV_per_atom": 91, "magnetic_order": "antiferromagnetic", "kind_of_order_is_decided_in_this_method": false}, "notes_on_the_results": {"notes": ["By Löwdin's projections, Cu's d orbitals hold 9.74 electrons, and dxy + dx²−y² − (dxz + dyz)/2 − dz² is −0.09, with z along the axis of Vzz. These counts move charge from anions to cations, so they compare only between sites with like neighbours, and to about 0.03 electron. A positive imbalance makes Vzz more positive, but uneven p orbitals, which aren't counted, often outweigh it.", "At Co and Si, a coarser mesh of k-points may change the gradient by up to a quarter, or by 0.04 × 10²¹ V/m² where it is small.", "The remaining notes are on the crystal's structure and ground state.", "The magnetic order is undecided, since the lowest states are too close to rank with confidence. DFT often gives a metal weak moments that the real one lacks, so this one's may not be real."]}, "run_times": {"this_property": ["r²SCAN single point with electric field gradients, 2 runs (10 atoms, spin-polarised): 77 s (1,664 k-points) and 1.9 min (3,564 k-points) on 16 vCPUs (AMD EPYC).", "r²SCAN single point (10 atoms, 792 k-points, spin-polarised): 44 s on 16 vCPUs (AMD EPYC).", "Together these used 63 vCPU-minutes."]}}